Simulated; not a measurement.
{"formula": "Rb3Pa3TiS8", "space_group": "R-3m", "property": "band gap", "method": {"name": "HSE06, without phonons or spin–orbit coupling", "program": "dft", "known_error": "In our tests HSE06 left no gap in two magnets that are measured to have one of about 1 eV or more."}, "notes": ["The calculation keeps the crystal's symmetry, so it could miss a gap that needs orbitals or charges to order, or atoms to pair.", "The remaining notes are on the crystal's structure and ground state.", "Few compounds of Pa have been made, so a missing competing phase is likelier than usual.", "A partly filled 5f shell has several states in r²SCAN, and a calculation can end in one that is up to 0.1 eV per atom above the lowest, with another gap and another ranking of the magnetic orders.", "r²SCAN puts the filled 5f levels of protactinium too high and the empty ones too low, so the real gap may be much wider than r²SCAN's.", "The ground state's two gaps alone don't show whether spin–orbit coupling has inverted the bands.", "r²SCAN+rVV10 can choose the wrong magnetic order, or give one to a crystal that really has none."], "caution": "Some of these results are doubtful; see the notes after them.", "values": {"band_gap_eV": 0.0}, "structure": {"cell": {"a": 7.867, "c": 23.523}, "sites": [["Rb", "9d", 0.5, 0, 0.5], ["Pa", "9e", 0.5, 0, 0], ["Ti", "3a", 0, 0, 0], ["S", "6c", 0, 0, 0.2659], ["S", "18h", 0.1598, 0.8402, 0.0622]], "relaxed_in": "r²SCAN+rVV10", "starting_structure": "a calculated one from the Alexandria database"}, "ground_state": {"method": "r²SCAN+rVV10", "program": "dft", "energy_above_hull_meV_per_atom": 78, "band_gap_eV": 0.09, "band_gap_with_spin_orbit_eV": 0.06, "magnetic_order": "antiferromagnetic", "kind_of_order_is_decided_in_this_method": false}, "notes_on_the_results": {"notes": ["The bands touch, cross or nearly do, so any gap is under 0.05 eV.", "The band edges aren't followed once the gap has closed, so how far the bands overlap or have crossed is unknown.", "HSE06's state is the lower of two that were found with the d or f orbitals filled differently, by 2 meV per atom.", "The remaining notes are on the crystal's structure and ground state.", "The ground state's moments on protactinium are the spins alone, without the orbital moments that spin–orbit coupling brings. The real moments on protactinium, and their order, may be quite different, or they may vanish.", "The magnetic order is undecided, since the lowest states are too close to rank with confidence.", "The Ti ions lie on a symmetry axis and, by a rough count from the net moment, may have their d level partly filled, and no run started from a Jahn–Teller distortion that alternates from ion to ion. So r²SCAN+rVV10 could have missed a gap that needs such a distortion, or an order of the orbitals or charges."]}, "run_times": {"this_property": ["HSE06 single point with band energies, 2 runs (30 atoms, 16 k-points, bands at 2 k-points, spin-polarised): 27 to 37 min each on 32 vCPUs (Intel Xeon).", "PBEsol+U single point, 2 runs (30 atoms, 4 k-points, spin-polarised): 34 to 86 s each on 4 vCPUs (Intel Xeon).", "PBEsol+U search for the lowest filling of the orbitals (30 atoms, 4 k-points, spin-polarised, light settings): 6.7 min on 4 vCPUs (Intel Xeon).", "HSE06 single point with band energies, with its SCF unconverged (30 atoms, 16 k-points, bands at 2 k-points, spin-polarised): 3.7 min on 32 vCPUs (Intel Xeon).", "Together these used 37 vCPU-hours."]}}